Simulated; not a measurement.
{"formula": "Hf2Ni9Ga", "space_group": "P4/mmm", "property": "orbital make-up of the electronic states", "method": {"name": "r²SCAN, with Löwdin's projections of the states", "program": "our DFT code", "known_error": "In our tests on 61 crystals, our DFT code and VASP agreed within 0.05 eV on a centre and 1 point on a share nine times in ten, but another choice of orbitals often changes a share by 10 to 60% of itself, and typically moves a centre by 0.1 eV, or by 0.3 for an early metal's d and 0.7 for a metal's p."}, "notes": ["Our DFT code projects the states on free atoms' orbitals, made orthogonal by Löwdin's method, and our own script averages over energy, so counts and shares are approximate.", "A shell's centre is the mean energy of the middle 80% of its filled states, over all its element's atoms, and its marks are the means around their 10% and 90% points. Its count includes its share of the bonds, so a formally empty shell has one too.", "Energies are from the Fermi level, and states are counted down to −12 eV, or −17 for Hf 5d, Ga 4s and Ga 4p. A shell may have gaps between its marks, so its centre is a mean and needn't be a level. Weight in a distant band can pull a mark far out, and the centre too.", "Densities of states are of both spins, and are converged to about 5%, except beside narrow peaks and in dips. Those at the Fermi level are averaged over about 0.1 eV, so beside a steep edge they take in its tail.", "The rest of the states lies in shells that aren't named, such as most elements' outer s, or in no orbital, as between the atoms. Most metals' empty p shells aren't projected on, so their neighbours' counts and shares take in part of that weight.", "These states are calculated without spin–orbit coupling, which would split Hf 5d.", "The remaining notes are on the crystal's structure and ground state.", "r²SCAN can give a metal moments that are too large, or that the real one lacks, and can choose the wrong order."], "caution": "The crystal's structure or ground state is in some doubt; see the notes after the results.", "values": {"filled_shells": {"Hf 5d": {"electrons_per_atom": 3.3, "centre_eV": -3.22, "lower_mark_eV": -5.0, "upper_mark_eV": -1.2}, "Ni 3d": {"electrons_per_atom": 8.9, "centre_eV": -1.98, "lower_mark_eV": -3.6, "upper_mark_eV": -0.7}, "Ga 4s": {"electrons_per_atom": 1.3, "centre_eV": -7.45, "lower_mark_eV": -9.7, "upper_mark_eV": -2.2}, "Ga 4p": {"electrons_per_atom": 2.5, "centre_eV": -4.31, "lower_mark_eV": -7.0, "upper_mark_eV": -1.7}}, "states_at_the_fermi_level_per_eV_per_atom": 0.39, "mean_states_per_eV_per_atom_in_ranges_from_the_fermi_level": {"−1.5 to 0 eV": 1.76, "−0.3 to 0 eV": 0.58, "0 to 0.3 eV": 0.23, "0 to 1.5 eV": 0.49}, "shares_at_the_fermi_level_percent": {"Ni 3d": 87, "Hf 5d": 4, "Ga 4p": 2, "the rest": 7}, "states_at_the_fermi_level_per_eV_per_atom_of_its_element": {"Hf 5d": 0.088, "Ni 3d": 0.45, "Ga 4s": 0.018, "Ga 4p": 0.073}}, "structure": {"cell": {"a": 3.661, "c": 10.805}, "sites": [["Hf", "2g", 0, 0, 0.3265], ["Ni", "1c", 0.5, 0.5, 0], ["Ni", "2e", 0, 0.5, 0.5], ["Ni", "2h", 0.5, 0.5, 0.3275], ["Ni", "4i", 0, 0.5, 0.1552], ["Ga", "1a", 0, 0, 0]], "relaxed_in": "r²SCAN", "starting_structure": "a calculated one from the Alexandria database"}, "ground_state": {"method": "r²SCAN", "program": "our DFT code", "energy_above_hull_meV_per_atom": 10, "magnetic_order": "ferromagnetic", "kind_of_order_is_decided_in_this_method": false}, "notes_on_the_results": {"notes": ["Within 1.5 eV of the Fermi level the density of states, per eV and atom and averaged over about 0.1 eV, is highest (2.79) at −1.25 eV. Within 1.5 eV of the Fermi level it is lowest (0.11) at +0.30 eV.", "The remaining notes are on the crystal's structure and ground state.", "The magnetic order is undecided, since the lowest states are too close to rank with confidence."]}, "run_times": {"this_property": ["Our DFT code, r²SCAN single point with density of states (12 atoms, 400 k-points, 1,944-point k-mesh for the density of states, spin-polarised): 1.8 min on 16 vCPUs (Intel Xeon)."]}}